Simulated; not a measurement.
{"formula": "SrTcO3", "space_group": "Pnma", "property": "refractive index and optical absorption", "method": {"name": "r²SCAN by independent particles, moved to HSE06's gap, without excitons, local fields, phonons or spin–orbit coupling", "program": "dft", "known_error": "We have no test on magnets, and in our tests on 54 other crystals with direct gaps over 1.2 eV, it missed the refractive index measured below the gap by 3% on average."}, "notes": ["In a magnet one shift for all transitions is crude, and those within an ion's own shell, which colour many such crystals, are missing.", "The onsets share the error of HSE06's gap. In our one test on a magnet of a 4d or 5d metal HSE06's gap was about 2 eV wider than the measured one, and in 44 magnetic insulators of 3d metals it missed by 0.7 eV on average.", "Coordinates of k are in the reciprocal axes of the conventional cell.", "The remaining notes are on the crystal's structure and ground state.", "r²SCAN can choose the wrong magnetic order, or give one to a crystal that really has none."], "caution": "The crystal's structure or ground state is in some doubt; see the notes after the results.", "structure": {"cell": {"a": 5.58, "b": 7.903, "c": 5.611}, "sites": [["Sr", "4c", 0.0148, 0.25, 0.4976], ["Tc", "4a", 0, 0, 0], ["O", "4c", 0.4962, 0.25, 0.5498], ["O", "8d", 0.2283, 0.5258, 0.7284]], "relaxed_in": "r²SCAN", "starting_structure": "a calculated one from the Materials Project"}, "values": {"refractive_index_at_long_wavelengths": 2.5, "electronic_permittivity": 6.27, "refractive_index_at_589_nm": 2.73, "refractive_index_at_589_nm_by_polarisation": {"along a": 2.72, "along b": 2.73, "along c": 2.73}, "birefringence_at_long_wavelengths": 0.01, "birefringence_at_589_nm": 0.01, "abbe_number": null, "onset_of_direct_absorption_at_1_per_μm_eV": 2.89, "onset_above_band_gap_eV": 0.22, "onset_of_direct_absorption_at_10_per_μm_eV": 3.25, "direct_absorption_at_589_nm_per_μm": 0, "efficiency_of_an_ideal_solar_cell_0.5_μm_thick_by_direct_absorption_percent": 5.6}, "ground_state": {"method": "r²SCAN", "program": "dft", "energy_above_hull_meV_per_atom": 0, "magnetic_order": "antiferromagnetic"}, "notes_on_the_results": {"notes": ["Every transition is moved up by 1.27 eV, which makes the least direct gap 2.71 eV, as in HSE06. The band gap in HSE06 is 2.68 eV, and without phonons nothing is absorbed between the two.", "The transition across r²SCAN's least direct gap, at a point near k = (0.26, 0, 0.26), is forbidden or nearly so: its Kane energy 2|p|²/m is under 0.01 eV. The first transition at that point whose mean Kane energy is 1 eV or more lies 2.70 eV higher.", "The polarisations' onsets lie close together: their spread, from where one reaches 1 per μm to where all do, is 0.03 eV.", "Up to 10 eV, the mean ε₂, smoothed, has peaks of 17 at 3.5 eV, 6.6 at 5.7 eV and 5.0 at 7.6 eV.", "The mean index rises by 0.2421 from 656 to 486 nm, for an Abbe number of 7.1, which doesn't count, since the crystal absorbs at or near those wavelengths.", "Sunlight (AM1.5G) offers 4.2 mA/cm² above the band gap of 2.68 eV, of which a film 500 nm thick on a mirror, with no reflection at its front, absorbs 2.6. With only the radiative loss of a perfect absorber with that gap, a film's efficiency would be 5.6%.", "The remaining notes are on the crystal's structure and ground state.", "Without a U, the gap in r²SCAN of a compound with moments on an open d shell can be several times too narrow."]}, "run_times": {"this_property": ["HSE06 single point with band energies (20 atoms, 36 k-points, bands at 7 k-points, spin-polarised): 70 s on 16 vCPUs (Intel Xeon).", "r²SCAN single point with independent-particle optics, 2 runs (20 atoms, 150 k-points, spin-polarised): 40 s (1 k-point for the optics, 66 empty bands) and 24 min (96 empty bands) on 16 vCPUs (AMD EPYC).", "Together these used 6.9 vCPU-hours."]}}